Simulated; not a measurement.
{"title": "Selective deposition: the packing of a layer of benzotriazole on amorphous Al₂O₃ with 7.2 OH per nm²", "series": [{"series": "Selective deposition: a layer of benzotriazole on each surface", "what_changes": "the surface"}, {"series": "Selective deposition: a layer of each inhibitor on amorphous Al₂O₃ with 7.2 OH per nm²", "what_changes": "the inhibitor"}], "layer": "a layer of C₆H₄N₃ from benzotriazole, held by N–Al bonds, in place of some of the face's OH", "equation": "benzotriazole + OH* → C₆H₄N₃* + H₂O", "notation": "A star marks what is bound to the surface.", "method": {"slab": "The slab was cut from a glass that the learned potential PET-MAD-S 1.6 quenched from the melt, and that r²SCAN+rVV10 relaxed to zero stress. Its lower part is held, and carries three split water molecules. That potential placed the water, and annealed the slab, and r²SCAN+rVV10 then chose among several forms. For this record DFT relaxed all but the 52 held atoms of the slab's 111 (Al₃₆H₁₄O₆₁), in a periodic cell of 10.36 by 10.70 Å at 90° (1.11 nm²) that is 30 Å high.", "dft": "Plane-wave PAW DFT, with a cutoff of 540 eV (around which the plane waves fade out), the Γ point alone, Gaussian smearing of 0.01 eV and a dipole correction. Each gas is one molecule in a box, at the same cutoff. Structures were converged on r²SCAN+rVV10's own forces, nearly always to 0.04 eV/Å, and to 0.1 unless a doubt says otherwise, by our optimiser, in which a learned potential only chooses the next point. Each energy is then a single point with a search for lower electronic states, magnetic ones included. The values in HSE06-D3(BJ), optB88-vdW, rev-vdW-DF2 and ωB97M-V are such single points on r²SCAN+rVV10's structures, and not those methods' own minima or saddles.", "form": "Its form is the product of a first reaction on the clean face: condensation of its N–H with the face's O–H group. Our rule on r²SCAN+rVV10's rates picked it as the likeliest to last, of the forms that were calculated.", "search": "Molecules were added one at a time, from 405 starts in all, which the potential PET-MAD (PET-MAD-S 1.6, learned from r²SCAN without spin), with D3(BJ) added, relaxed and ranked. In that search each took the lowest site that was left, and the earlier ones kept theirs, though DFT may have preferred other sites at each coverage. The best were also annealed from 450 K with a second learned potential. At each listed coverage DFT took a few steps from the best few of each search, and relaxed the lowest. A lower packing may exist."}, "known_errors": ["This method's transition states missed our check against measurements: r²SCAN+rVV10 put 18 of 19, mostly of small molecules on silicon and metals, lower against the gas than experiments do, and was off by 0.38 eV on average (76% of their mean size, or 3.7 decades in a rate at 250 °C), and rev-vdW-DF2 by 0.30 eV (59%). A second check judged r²SCAN+rVV10's mean errors by pass marks that we fixed beforehand. Its measurements are mostly of small molecules, and its desorptions mostly of weakly bound ones, near 200 K. The 55 free-energy barriers to desorption from metals were 22% off, mostly too high, which passes, but is no better than guessing one value for all (rev-vdW-DF2 was 30% off, mostly too low, and misses). Without Au and Ag r²SCAN+rVV10's error is 32%, which would miss. The 31 on bare oxides and graphite were 18% off, which passes (rev-vdW-DF2 was 29% off, and misses). The 20 prefactors of desorption were 1.5 decades off, mostly too high, which only just passes, but is no better than guessing one value for all. The 16 free-energy barriers to a first reaction on metals were 26% off, mostly too low, which misses (rev-vdW-DF2 was 26% off, mostly too low, and misses). The 14 free-energy barriers to a layer's decomposition on metals were 51% off, mostly too high, which misses, and is no better than guessing one value for all (rev-vdW-DF2 was 50% off, and misses). The worst was four times too high, in a perfect layer that left its fragments no free site, and 3 more layers gave no value. The 10 chances that a precursor reacts at a collision were 4.2 decades off, too high in 8, which misses, and is no better than guessing one value for all (rev-vdW-DF2 was 4.0 decades off, too high in 8, and misses). About half of those references are our estimates from the dose that saturates a face, whereas the calculation is for its best site. The 12 chances that H₂ or CH₄ reacts at a collision with a metal were 1.6 decades off, too high in 12, which passes (rev-vdW-DF2 was 1.0 decades off, too high in 10, and passes). The 43 full layers' densities were 27% off, which misses. On metals the outcome was right for 42 of 43 molecules that react on heating, and 18 of 27 that leave whole, which misses. Another 5 of its slowest cases hadn't ended. No rate was checked for a precursor of Mo, Ru or Hf, on a native oxide, or for any precursor on a layer.", "Of 30 random early layers that were searched again, twice as hard and from another seed, 28 (nine on conductors) were compared in r²SCAN+rVV10, as the other two had since been given another form. The full layer's count changed in 10 (36%), by one molecule in seven and by two in three, so its density is rough. At the same coverage the mean energy of adding moved by 0.05 eV on average (4% of its mean size), either way. The first molecule's moved by over 0.1 eV in five, and by 0.69 eV (32%) at most.", "This is one patch of 1.1 nm² of one glass, whose sites differ from each other and from other patches'.", "Every molecule takes one form, that of the first on the clean face, and counts only if it lies about as close to the face as that. Later reactions, such as further bonds to the face or cross-links, are left out, as are the barriers to adding each molecule. The cell holds a whole number of molecules, so the density comes in steps of 0.90 per nm². A real layer has disorder and gaps that so small a cell can't show.", "Energies are electronic ones, extrapolated to no smearing, with no zero-point, thermal or entropy terms and no spin–orbit coupling. They hold for this slab and coverage, and the slab's size wasn't varied for this case.", "These are calculated steps on ideal slabs, and no forecast of whether or where a film grows, even where the methods agree. A rule that we built on such steps called 22 of 50 published cases of selective deposition rightly (44%), where always saying “no selectivity” gets 25.", "The Al₂O₃ slab isn't in its lowest form. The values here count from the slab as it was prepared, unless they say otherwise."], "coverages": {"about": "An energy of adding is the equation's, for each molecule that was added since the row before, and is negative where that is favourable. Heights are those of each molecule's top atom above the clean face's four highest heavy atoms. The hidden share and the widest opening (a circle's diameter) are of the molecules' van der Waals spheres, seen from straight above. The spacing is the mean distance to the nearest molecule's foot. Charges are Bader's, for each molecule's largest fragment. All but the energies are r²SCAN+rVV10's.", "in_order": [{"molecules": 0, "per_nm2": 0.0, "protons_on_the_face": {"O–H": 8}, "dipole_e_Å": -0.24, "levels_from_the_vacuum_eV": {"highest_filled": -6.73, "lowest_empty": -2.13}}, {"molecules": 1, "per_nm2": 0.9, "energy_of_adding_eV": {"r²SCAN+rVV10": -0.63, "rev-vdW-DF2": -0.55, "optB88-vdW": -0.71, "HSE06-D3(BJ)": -0.77, "ωB97M-V": -0.7}, "bonds_to_the_face": {"N–Al": {"for_each_molecule": 2.0, "mean_Å": 1.99}}, "heights_Å": [2.4], "spacing_Å": 10.4, "hidden_share": 0.36, "widest_opening_Å": 7.3, "charge_e": -0.88, "protons_on_the_face": {"O–H": 7}, "dipole_e_Å": -0.01, "levels_from_the_vacuum_eV": {"highest_filled": -6.08, "lowest_empty": -2.35}}, {"molecules": 2, "per_nm2": 1.8, "bonds_to_the_face": {"N–Al": {"for_each_molecule": 1.0, "mean_Å": 1.97}}, "hydrogen_bonds": {"the face's O–H to its N": {"for_each_molecule": 1.5, "mean_Å": 1.7}}, "heights_Å": [4.8, 5.5], "spacing_Å": 5.4, "hidden_share": 0.47, "widest_opening_Å": 6.0, "charge_e": -0.81, "protons_on_the_face": {"O–H": 6}, "dipole_e_Å": -0.12, "levels_from_the_vacuum_eV": {"highest_filled": -5.7, "lowest_empty": -1.92}}, {"molecules": 3, "per_nm2": 2.7, "bonds_to_the_face": {"N–Al": {"for_each_molecule": 1.3, "mean_Å": 1.96}}, "hydrogen_bonds": {"the face's O–H to its N": {"for_each_molecule": 0.7, "mean_Å": 1.58}}, "heights_Å": [3.3, 4.1, 4.3], "spacing_Å": 4.0, "hidden_share": 0.81, "widest_opening_Å": 3.2, "charge_e": -0.83, "protons_on_the_face": {"O–H": 5}, "dipole_e_Å": -0.23, "levels_from_the_vacuum_eV": {"highest_filled": -5.8, "lowest_empty": -2.4}}, {"molecules": 4, "per_nm2": 3.6, "is": "the full layer", "bonds_to_the_face": {"N–Al": {"for_each_molecule": 1.2, "mean_Å": 1.94}}, "hydrogen_bonds": {"the face's O–H to its N": {"for_each_molecule": 1.0, "mean_Å": 1.71}}, "heights_Å": [3.1, 4.5, 4.8, 5.0], "spacing_Å": 3.6, "hidden_share": 0.94, "widest_opening_Å": 1.0, "charge_e": -0.82, "protons_on_the_face": {"O–H": 4}, "dipole_e_Å": -0.15, "levels_from_the_vacuum_eV": {"highest_filled": -5.61, "lowest_empty": -2.43}}, {"molecules": 5, "per_nm2": 4.5, "is": "one more than the full layer", "bonds_to_the_face": {"N–Al": {"for_each_molecule": 1.4, "mean_Å": 1.98}}, "hydrogen_bonds": {"the face's O–H to its N": {"for_each_molecule": 0.4, "mean_Å": 1.7}, "its N–H to the face's O": {"for_each_molecule": 0.2, "mean_Å": 1.51}}, "formulas_after_protons_moved": {"C₆H₄N₃": 4, "C₆H₅N₃": 1}, "heights_Å": [4.1, 4.7, 4.9, 5.2, 5.5], "spacing_Å": 3.5, "hidden_share": 0.97, "widest_opening_Å": 0.8, "charge_e": -0.68, "protons_on_the_face": {"O–H": 2}, "dipole_e_Å": 0.31, "levels_from_the_vacuum_eV": {"highest_filled": -5.07, "lowest_empty": -2.16}}]}, "full_layer": {"criterion": "By our own criterion the layer is full once further molecules would each gain over 0.8 eV less than the first, on average. That includes 0.1 eV, as its first molecule lies deeper than in the separate calculation on the clean face. The rest is, roughly and within bounds of our own, how much more weakly a molecule could bind and still be taken up and stay at 200 °C.", "molecules": 4, "per_nm2": 3.6, "count_by_each_method_among_the_listed_coverages": {"r²SCAN+rVV10": 4, "rev-vdW-DF2": 4, "optB88-vdW": 4, "HSE06-D3(BJ)": 4, "ωB97M-V": 4}}, "values": [{"quantity": "the energy of adding the first molecule", "eV": {"r²SCAN+rVV10": -0.63, "rev-vdW-DF2": -0.55, "optB88-vdW": -0.71, "HSE06-D3(BJ)": -0.77, "ωB97M-V": -0.7}, "agreement": "The slab's 5 methods with dispersion agree on the sign, and span 0.22 eV, or 35% of r²SCAN+rVV10's value."}, {"quantity": "the mean energy of adding a molecule, up to the full layer", "eV": {"r²SCAN+rVV10": -0.47, "rev-vdW-DF2": -0.43, "optB88-vdW": -0.6, "HSE06-D3(BJ)": -0.59, "ωB97M-V": -0.54}, "agreement": "The slab's 5 methods with dispersion agree on the sign, and span 0.17 eV, or 36% of r²SCAN+rVV10's value."}], "structure": {"about": "The full layer as r²SCAN+rVV10 relaxed it, in Å, without the hydrogens on carbon. The vacuum lies along +z.", "cell_in_the_plane": [[10.36, 0.0], [-0.07, 10.7]], "molecules": ["C 1.60 5.48 19.00; C 2.05 6.00 20.23; C 2.76 7.18 20.30; C 3.03 7.84 19.09; N 3.64 9.04 18.86; N 3.59 9.23 17.57; N 2.98 8.21 16.92; C 2.60 7.31 17.86; C 1.87 6.12 17.80", "C 6.31 4.96 18.86; C 5.19 4.20 19.27; C 5.00 2.90 18.86; C 5.96 2.36 17.98; N 6.05 1.14 17.39; N 7.16 1.17 16.69; N 7.80 2.34 16.77; C 7.07 3.14 17.58; C 7.28 4.45 18.02", "C 6.70 8.56 19.99; C 7.80 8.14 20.78; C 9.09 8.20 20.30; C 9.26 8.69 19.00; N 10.40 8.89 18.28; N 10.06 9.37 17.13; N 8.69 9.49 17.02; C 8.17 9.09 18.21; C 6.86 9.03 18.70", "C 9.97 0.93 20.40; C 11.31 0.56 20.67; C 12.32 0.82 19.78; C 11.97 1.49 18.60; N 12.75 1.91 17.56; N 11.97 2.49 16.72; N 10.67 2.49 17.10; C 10.64 1.86 18.32; C 9.61 1.58 19.23"], "atoms_of_the_face_that_they_are_bonded_to": "Al 2.80 8.30 14.96; Al 9.37 2.64 15.68; Al 8.02 10.54 15.59"}, "run_times": ["search for a layer's packing with the learned potential PET-MAD and D3(BJ), 6 runs (124 to 189 atoms): 459 to 703 s each on 32 vCPUs (AMD EPYC, Intel Xeon).", "r²SCAN+rVV10 relaxation, with the learned potential PET-MAD choosing the steps, 3 runs (111 to 144 atoms): 24 to 160 s each on 16 vCPUs (AMD EPYC, Intel Xeon).", "r²SCAN+rVV10 single point, with a search for lower electronic states, 8 runs (111 to 166 atoms): 44 to 107 s each on 16 vCPUs (AMD EPYC, Intel Xeon).", "anneals by molecular dynamics, and relaxations with a learned potential, and not DFT, 5 runs (122 to 166 atoms): 120 to 137 s each on one shared H100.", "r²SCAN+rVV10 start of a relaxation, with the learned potential PET-MAD choosing the steps, 25 runs (122 to 166 atoms): 54 to 587 s each on 16 vCPUs (AMD EPYC, Intel Xeon).", "r²SCAN+rVV10 relaxation of a molecule in the DFT code, with the learned potential PET-MAD choosing the steps, 2 runs (3 to 14 atoms): 14 to 26 s each on 8 vCPUs (AMD EPYC).", "r²SCAN+rVV10 single point of a molecule in the DFT code, with a search for lower electronic states, 2 runs (3 to 14 atoms): 45 to 54 s each on 8 vCPUs (AMD EPYC, Intel Xeon).", "search for a layer's weakest molecule with the learned potential PET-MAD and D3(BJ) (163 atoms): 92 s on 16 vCPUs (AMD EPYC).", "rev-vdW-DF2 single point, with a search for lower electronic states, 7 runs (111 to 166 atoms): 30 to 132 s each on 16 vCPUs (AMD EPYC, Intel Xeon).", "optB88-vdW single point, with a search for lower electronic states, 7 runs (111 to 166 atoms): 28 to 122 s each on 16 vCPUs (AMD EPYC, Intel Xeon).", "HSE06-D3(BJ) single point, with a search for lower electronic states (111 atoms): 16 s on one H200.", "ωB97M-V single point, with a search for lower electronic states (111 atoms): 22 s on one H200.", "HSE06-D3(BJ) single point, with a search for lower electronic states, 6 runs (122 to 166 atoms): 13 to 15 s each on one H100.", "ωB97M-V single point, with a search for lower electronic states, 6 runs (122 to 166 atoms): 24 to 31 s each on one H100.", "rev-vdW-DF2 single point of a molecule in the DFT code, with a search for lower electronic states, 2 runs (3 to 14 atoms): 10 to 29 s each on 8 vCPUs (AMD EPYC).", "optB88-vdW single point of a molecule in the DFT code, with a search for lower electronic states, 2 runs (3 to 14 atoms): 9 to 32 s each on 8 vCPUs (AMD EPYC).", "HSE06-D3(BJ) single point of a molecule in the DFT code, with a search for lower electronic states, 2 runs (3 to 14 atoms): 10 to 41 s each on 8 vCPUs (AMD EPYC).", "ωB97M-V single point of a molecule in the DFT code, with a search for lower electronic states, 2 runs (3 to 14 atoms): 29 to 151 s each on 8 vCPUs (AMD EPYC)."]}